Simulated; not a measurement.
{"formula": "NH4N2SO2F5", "space_group": "P2_1/m", "property": "Bader charges", "method": {"name": "r²SCAN+rVV10, with Bader's analysis of the density", "program": "our DFT code", "known_error": "In our tests on over 100 crystals, our DFT code's and VASP's mean charges of an element differed by 0.01 e in the median, and by about 0.3 e at most, in perchlorates, where our DFT code's match a calculation with all the electrons."}, "notes": ["Sites are numbered by element in the order of the structure's list, and are given only where an element's atoms differ by 0.05 e or more.", "A Bader charge is not an oxidation state: in a salt it's usually smaller, and in an alloy it also counts how the atoms share the space.", "Our own script averages the atoms' charges, and gives any maximum of the density on a bond between two like atoms of a non-metal or metalloid to those atoms.", "The remaining notes are on the crystal's structure and ground state.", "In a crystal of molecules, the gap in r²SCAN+rVV10 was typically 35 to 45% narrower than by G₀W₀ in our tests."], "values": {"mean_charges_e": {"N": -0.35, "H": 0.51, "S": 3.6, "O": -0.57, "F": -0.69}, "charges_of_unlike_sites_e": {"N1": 0.63, "N2": -1.15, "N3": -0.52, "O1": -0.55, "O2": -0.6}, "mean_basin_volumes_Å3": {"N": 11.1, "H": 2.5, "S": 3.5, "O": 13.9, "F": 13.9}}, "structure": {"cell": {"a": 5.141, "b": 5.399, "c": 10.792, "beta": 100.79}, "sites": [["N", "2e", 0.0055, 0.25, 0.4075], ["N", "2e", 0.5316, 0.25, 0.6458], ["N", "2e", 0.7891, 0.25, 0.3208], ["H", "2e", 0.3368, 0.25, 0.5998], ["H", "2e", 0.6552, 0.25, 0.5806], ["H", "4f", 0.4333, 0.5942, 0.3003], ["S", "2e", 0.8184, 0.25, 0.1656], ["O", "2e", 0.2364, 0.25, 0.3885], ["O", "2e", 0.9659, 0.25, 0.5198], ["F", "2e", 0.8198, 0.25, 0.0186], ["F", "4f", 0.0391, 0.0366, 0.1791], ["F", "4f", 0.4078, 0.5417, 0.8608]], "relaxed_in": "r²SCAN+rVV10", "starting_structure": "a measured one from the Crystallography Open Database"}, "ground_state": {"method": "r²SCAN+rVV10", "program": "our DFT code", "energy_above_hull_meV_per_atom": 381, "magnetic_order": "none"}, "notes_on_the_results": {"notes": ["The basins leave out 2% of the cell, where the density is under 0.001 electrons per bohr³.", "The remaining notes are on the crystal's structure and ground state.", "Its volume ends 6% smaller than in the measured structure from which it began. The calculation leaves out thermal and zero-point expansion."]}, "run_times": {"this_property": ["Our DFT code, r²SCAN+rVV10 single point with Bader charges (30 atoms, 144 k-points): 27 s on 16 vCPUs (Intel Xeon)."]}}